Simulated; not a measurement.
{"formula": "K3Ca(PO4)2", "space_group": "C2/m", "property": "effective masses", "method": {"name": "r²SCAN without spin–orbit coupling or phonons, as the bare bands' conductivity masses, averaged over each edge's carriers at 300 K", "program": "The DFT code and BoltzTraP2 26.3.1", "known_error": "We have no test on magnets or on bands as narrow as its holes', whose masses depend strongly on the functional, and whose real carriers often hop as small polarons."}, "notes": ["A carrier's mass is the harmonic mean over directions.", "The distance to the next band is the least at one k-point, among the states within 0.1 eV of the edge.", "A density-of-states mass is that of one band with both spins which would hold as many carriers.", "The moments are held in their order, which a real crystal may have lost at 300 K. Another order, even of nearly the same energy, can halve or double a heavy mass.", "Coordinates of k are in the reciprocal axes of the conventional cell.", "The remaining notes are on the crystal's structure and ground state.", "Where the moments lie on non-metals, the gap in r²SCAN can be far narrower than a hybrid functional's.", "r²SCAN can choose the wrong magnetic order, or give one to a crystal that really has none."], "caution": "Some of these results are doubtful; see the notes after them.", "values": {"electron_mass_mₑ": 2.3, "electron_masses_by_direction_mₑ": {"at 6° from [101]": 0.91, "at 11° from [10−1]": 8.8, "along b": 8.9}, "electron_density_of_states_mass_mₑ": 2.1, "effective_density_of_conduction_states_at_300_K_per_cm3": 7.9e+19, "conduction_bottom_at": "zone-boundary point k = (1, 0, −0.5)", "distance_to_the_next_conduction_band_of_its_spin_eV": "over 5", "distance_to_the_conduction_bottom_of_the_other_spin_eV": "over 5", "hole_mass_mₑ": 6.4, "hole_masses_by_direction_mₑ": {"at 23° from [101]": 4.1, "along b": 8.0, "at 6° from [10−1]": 10}, "hole_density_of_states_mass_mₑ": 8.8, "effective_density_of_valence_states_at_300_K_per_cm3": 6.6e+20, "valence_top_at": "Γ", "distance_to_the_next_valence_band_of_its_spin_eV": 0.0, "distance_to_the_valence_top_of_the_other_spin_eV": 0.08}, "structure": {"cell": {"a": 9.92, "b": 5.69, "c": 7.366, "beta": 96.02}, "sites": [["K", "2a", 0, 0, 0], ["K", "4i", 0.3291, 0, 0.3087], ["Ca", "2c", 0, 0, 0.5], ["P", "4i", 0.3469, 0, 0.7559], ["O", "4i", 0.1915, 0, 0.7158], ["O", "4i", 0.3761, 0, 0.9679], ["O", "8j", 0.0928, 0.279, 0.3242]], "relaxed_in": "r²SCAN", "starting_structure": "a calculated one from the Alexandria database"}, "ground_state": {"method": "r²SCAN", "program": "dft", "energy_above_hull_meV_per_atom": 32, "magnetic_order": "ferromagnetic", "kind_of_order_is_decided_in_this_method": false}, "notes_on_the_results": {"notes": ["Electrons, whose edge lies at the zone-boundary point k = (1, 0, −0.5): 0.91 mₑ at 6° from [101], 8.83 at 11° from [10−1] and 8.89 along b, with a harmonic mean of 2.26. Their density-of-states mass, that of one band with both spins which would hold as many carriers as all their valleys do, is 2.14 mₑ. At the edge's own wavevector, the next band of its spin lies 6.95 eV higher. Among the states within 0.1 eV of the edge, that vertical distance falls to about 5.84 eV. The other spin's edge lies about 5.20 eV higher.", "The gap of these bands, 0.81 eV, is well under HSE06's, 1.58, so their edges may be other states than the real ones, or have other shapes.", "The remaining notes are on the crystal's structure and ground state.", "The crystal's relaxation began in space group P-3m1 with 14 atoms in the primitive cell, and didn't keep that symmetry.", "The magnetic order is undecided, since the lowest states are too close to rank with confidence.", "The gap depends on the order: in r²SCAN and on the same k-points, another state, with opposed spins and no net moment, has a gap that is 0.14 eV wider."]}, "run_times": {"this_property": ["r²SCAN single point with band energies, 5 runs (14 atoms, 200 k-points, spin-polarised): from 21 s (bands at 82 k-points) to 77 s (bands at 320 k-points) on 16 vCPUs (Intel Xeon), summing to 3.3 min.", "BoltzTraP2, band interpolation and Boltzmann transport (14 atoms, 11 bands, 597 irreducible k-points): 9 s on 4 vCPUs (AMD EPYC).", "Together these used 54 vCPU-minutes."]}}